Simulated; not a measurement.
{"formula": "Li2PbP2O7", "space_group": "R32", "property": "effective masses", "method": {"name": "r²SCAN without spin–orbit coupling or phonons, as the bare bands' conductivity masses, averaged over each edge's carriers at 300 K", "program": "The DFT code and BoltzTraP2 26.3.1"}, "notes": ["A carrier's mass is the harmonic mean over directions.", "The distance to the next band is the least at one k-point, among the states within 0.1 eV of the edge.", "Spin–orbit coupling on its heavy atoms can change the masses markedly.", "Coordinates of k are in the reciprocal axes of the conventional cell.", "The remaining notes are on the crystal's structure and ground state.", "The gap in r²SCAN is typically 20 to 30% too narrow, by our tests.", "With spin–orbit coupling a gap in r²SCAN is usually too narrow, so it needn't be nearer the real one than the gap without."], "caution": "Some of these results are doubtful; see the notes after them.", "values": {"electron_mass_mₑ": 1.6, "electron_masses_by_direction_mₑ": {"in the ab plane": 2.2, "along c": 1.0}, "electron_density_of_states_mass_mₑ": 4.1, "effective_density_of_conduction_states_at_300_K_per_cm3": 2.1e+20, "conduction_bottom_at": "zone-boundary point k = (0.5, 0, 0.5)", "distance_to_the_next_conduction_band_eV": 0.64, "hole_mass_mₑ": 3.3, "hole_masses_by_direction_mₑ": {"in the ab plane": 3.6, "along c": 2.8}, "hole_density_of_states_mass_mₑ": 3.2, "effective_density_of_valence_states_at_300_K_per_cm3": 1.4e+20, "valence_top_at": "zone-boundary point k = (0, 0, 1.5)", "distance_to_the_next_valence_band_eV": 0.48}, "structure": {"cell": {"a": 5.27, "c": 21.622}, "sites": [["Li", "6c", 0, 0, 0.245], ["Pb", "3a", 0, 0, 0], ["P", "6c", 0, 0, 0.4265], ["O", "3b", 0, 0, 0.5], ["O", "18f", 0.029, 0.2905, 0.4068]], "relaxed_in": "r²SCAN", "starting_structure": "a calculated one from the Alexandria database"}, "ground_state": {"method": "r²SCAN", "program": "dft", "energy_above_hull_meV_per_atom": 60, "magnetic_order": "none"}, "notes_on_the_results": {"on_the_method": {"known_error": "We have no test on bands as narrow as its holes', whose masses depend strongly on the functional, and whose real carriers often hop as small polarons."}}, "run_times": {"this_property": ["r²SCAN single point with band energies (12 atoms, 108 k-points, bands at 40 k-points): 20 s on 4 vCPUs (Intel Xeon).", "r²SCAN single point with band energies, 4 runs (12 atoms, 108 k-points): from 8 s (bands at 263 k-points) to 11 s (bands at 320 k-points) on 16 vCPUs, summing to 38 s.", "BoltzTraP2, band interpolation and Boltzmann transport (12 atoms, 3 bands, 496 irreducible k-points): 4 s on 4 vCPUs (Intel Xeon).", "Together these used 12 vCPU-minutes."]}}